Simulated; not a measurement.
{"formula": "Ca3Ni3Zn8", "space_group": "Immm", "property": "electric field gradients and quadrupole couplings", "method": {"name": "r²SCAN", "program": "our DFT code", "known_error": "In our tests on 74 crystals, 83 quadrupole couplings of various elements lay typically 10% from the measured ones, and within 25% four times in five, though small ones can be far off."}, "notes": ["The gradients are for atoms at rest. Vzz is the tensor's principal value of largest size. A coupling is the size of eQVzz/h, for the isotope's tabulated quadrupole moment Q (Stone, IAEA, INDC(NDS)-0833, 2021). A site's number counts its element's sites in the structure's order."], "caution": "Some of these results are doubtful; see the notes after them.", "structure": {"cell": {"a": 4.191, "b": 9.26, "c": 12.251}, "sites": [["Ca", "2a", 0, 0, 0], ["Ca", "4i", 0, 0, 0.3179], ["Ni", "2d", 0.5, 0, 0.5], ["Ni", "4h", 0, 0.2002, 0.5], ["Zn", "8l", 0, 0.2845, 0.1117], ["Zn", "8l", 0, 0.3517, 0.3322]], "relaxed_in": "r²SCAN", "starting_structure": "a calculated one from the Alexandria database"}, "values": {"sites": {"Ca1": {"Vzz_1e21_V_per_m2": -1.22, "asymmetry": 0.41, "isotope": "43Ca", "quadrupole_coupling_size_MHz": 1.21, "highest_NQR_line_MHz": 0.254}, "Ca2": {"Vzz_1e21_V_per_m2": 0.95, "asymmetry": 0.5, "isotope": "43Ca", "quadrupole_coupling_size_MHz": 0.933, "highest_NQR_line_MHz": 0.195}, "Ni1": {"Vzz_1e21_V_per_m2": 1.25, "asymmetry": 0.81, "isotope": "61Ni", "quadrupole_coupling_size_MHz": 4.91, "highest_NQR_line_MHz": 2.71}, "Ni2": {"Vzz_1e21_V_per_m2": 1.18, "asymmetry": 0.4, "isotope": "61Ni", "quadrupole_coupling_size_MHz": 4.61, "highest_NQR_line_MHz": 2.36}, "Zn1": {"Vzz_1e21_V_per_m2": 5.9, "asymmetry": 0.43, "Vzz_axis": "at 73° to its shortest bond (to Ni)", "isotope": "67Zn", "quadrupole_coupling_size_MHz": 17.4, "highest_NQR_line_MHz": 5.05}, "Zn2": {"Vzz_1e21_V_per_m2": -4.27, "asymmetry": 0.68, "Vzz_axis": "at 17° to its shortest bond (to Ni)", "isotope": "67Zn", "quadrupole_coupling_size_MHz": 12.6, "highest_NQR_line_MHz": 3.51}}}, "ground_state": {"method": "r²SCAN", "program": "our DFT code", "energy_above_hull_meV_per_atom": 66, "magnetic_order": "none"}, "notes_on_the_results": {"notes": ["The gradient at Ni1 and Ni2 is less sure than the known error says. In our repeats of gradients over 0.3 × 10²¹ V/m² that passed our other checks, our DFT code's and VASP's sizes differed by over a quarter at 17 of 48 sites of Ni and 12 of 44 of Ir, against 4% of all others.", "At Ca1, Ca2, Ni1 and Ni2, a coarser mesh of k-points may change the gradient by up to a quarter, or by 0.04 × 10²¹ V/m² where it is small.", "Where the asymmetry is near 1, Vzz's sign and axis say little."]}, "run_times": {"this_property": ["Our DFT code, r²SCAN single point with electric field gradients, 2 runs (14 atoms): 20 s (400 k-points) and 36 s (864 k-points) on 16 vCPUs (Intel Xeon)."]}}